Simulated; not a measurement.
{"what": "The passage of one Au atom through monolayer 1H-MoS₂ with no defect, at 2% biaxial tension.", "series": ["Metals through monolayer 1H-MoS₂ with no defect, at 2% biaxial tension (the metal changes)", "Au through monolayer 1H-MoS₂ with no defect, under biaxial tension (the strain changes)"], "method": "Plane-wave PAW DFT in our DFT code, with a smooth cutoff about 450 eV, Gaussian smearing of 0.01 eV, a dipole correction and a search for lower electronic states at each minimum and top. Structures, and every value that names no other method, are from r²SCAN+rVV10 on Γ alone, at its own lattice constant. The values of HSE06+rVV10, rev-vdW-DF2, RPBE are single points at those structures, and not their own minima or saddles. HSE06's rVV10 has our DFT code's own fitted damping. RPBE has no dispersion. Each value under energies includes the change that r²SCAN+rVV10 gave on a Γ-centred 3×3 k-mesh. The periodic cell is neutral, with one guest, and the sheet free-standing, with no substrate, metal film or field. Energies are static, with no zero-point or thermal terms, and with collinear spin and no spin–orbit coupling.", "search": "The learned potential PET-MAD-S 1.6 proposed the structures: it dropped the atom on up to ten spots of each face (or of one, where they're alike) and put it at 16 random places in the sheet, all within 2.5 Å of the cell's middle, and relaxed 12 ways through, of which 3 had their minima relaxed in DFT. The minima and tops given here were then relaxed in r²SCAN+rVV10, with every atom free and the cell fixed, the tops by a climbing elastic band. The atom was also dropped on any of the usual sites that those lacked in r²SCAN+rVV10 itself. The path is the lowest over all those hops, which may be joined through copies by symmetry. Hops that looked far lower than the highest weren't climbed. No path was tried on which the atom stays behind in place of one of the sheet's, so a lower route may exist. The landings and the path were chosen on the coarser k-mesh. In choosing the deepest minimum, one more within 0.15 eV of the lowest was also compared on the finer one.", "lab_check": "The barriers are unchecked, as we found no measured one for a metal's passage through a known opening. Against related measurements, mostly on supported sheets or bulk crystals, r²SCAN+rVV10 missed two of our marks. Taking a top under the free atom's energy plus 0.3 eV as passable, it gave 4 of 5 reported outcomes (3 of them inferred with DFT's help), but not the only one that was blocked, Au at bilayer silica. For K on graphene it gave a binding 46% (0.46 eV) stronger, and a height just over 7% lower, than those on graphite, against marks of 25% and 7%. It met our marks on 6 bond lengths in graphene's holes (1.2% off on average; 4 are EXAFS fits of N-doped carbon powders) and on adatoms' sites and magnetism (5 of 6 right, but not Co's site).", "known_errors": "The search can miss a lower path or minimum. A second one, with other random starts and twice the effort, moved 5 of 58 random cases' barriers by over 0.1 eV: one down by 0.4 eV (53%), and four up by 8 to 14%. Another learned potential led DFT to a barrier over 0.1 eV lower in 2 of 27 (by 4 to 5%), and to such a deeper minimum in 1 of 28 (by 7% of its binding). Cells about twice as large moved 10 barriers by 0.05 eV on average (1.5% of their mean, but 45% of the smallest), and their binding energies by up to 7%, though the cases that depend most on the k-mesh weren't among them. In 4 cases VASP, on the same structures, differed by up to 0.02 eV in the barrier (at most 8%) and up to 0.13 eV in the binding energy (29% of that one).", "definitions": "A minimum counts if the guest has pulled none of the sheet's atoms from its place, or else only where no other was found. A landing is the lowest such one that an atom dropped from that side relaxed into, which can lie within the sheet, or at which the proposed paths stopped at over 2.1 Å from the middle on that side, if the way from there has the same top. A barrier is the path's top over that landing, so it leaves out the energy to get away again afterwards. The binding energy is the free atom's and the empty sheet's, less that of the deepest minimum that counts, which needn't lie on the path. A height is over the sheet's middle plane, as that lies about the atom. The solid metal is fcc Au.", "empty_sheet": {"cell": "Mo27S54", "unstrained_lattice_constant_A": 3.172, "faces_are_alike": true, "widest_straight_channel_radius_to_the_nuclei_A": 1.87, "cell_moment_muB": {"r²SCAN+rVV10": 0.0, "HSE06+rVV10": 0.0, "rev-vdW-DF2": 0.0, "RPBE": 0.0}, "highest_filled_and_lowest_empty_level_from_the_upper_vacuum_eV": {"r²SCAN+rVV10": [-6.02, -4.72], "HSE06+rVV10": [-6.33, -4.63]}}, "free_atom_moment_muB": {"r²SCAN+rVV10": 1.0, "HSE06+rVV10": 1.0, "rev-vdW-DF2": 1.0, "RPBE": 1.0}, "energies": {"barrier_from_above_eV": {"r²SCAN+rVV10": 4.51, "HSE06+rVV10": 3.91, "rev-vdW-DF2": 4.63, "RPBE": 5.31}, "binding_energy_eV": {"r²SCAN+rVV10": 1.05, "HSE06+rVV10": 0.81, "rev-vdW-DF2": 0.92, "RPBE": 0.35}, "top_over_the_free_atom_eV": {"r²SCAN+rVV10": 3.46, "HSE06+rVV10": 3.1, "rev-vdW-DF2": 3.72, "RPBE": 4.96}, "deepest_minimum_over_the_solid_metal_eV": {"r²SCAN+rVV10": 2.76}, "top_over_the_solid_metal_eV": {"r²SCAN+rVV10": 7.27}}, "agreement": {"barrier_from_above": "The 4 functionals span 1.40 eV (31% of r²SCAN+rVV10's value), and agree on the sign.", "binding_energy": "The 4 functionals span 0.70 eV (67% of r²SCAN+rVV10's value), and agree on the sign.", "top_over_the_free_atom": "The 4 functionals span 1.86 eV (54% of r²SCAN+rVV10's value), and agree on the sign."}, "rates": {"about": "log₁₀ of the passages a second of an atom at the upper landing, by Arrhenius's law with an assumed, and not calculated, attempt frequency of 10¹³ per second. It leaves out getting away on the far side, and the atom's leaving by easier ways.", "at_100_C": {"r²SCAN+rVV10": -47.9, "HSE06+rVV10": -39.8, "rev-vdW-DF2": -49.5, "RPBE": -58.7, "spread_in_decades": 18.9}, "at_400_C": {"r²SCAN+rVV10": -20.8, "HSE06+rVV10": -16.3, "rev-vdW-DF2": -21.7, "RPBE": -26.8, "spread_in_decades": 10.5}}, "landing_from_above": {"height_A": 3.81, "nearest_neighbours_A": {"S": [2.3]}, "guest_hirshfeld_moment_muB": 0.63, "guest_bader_charge_e": -0.05, "largest_move_of_a_sheet_atom_A": 0.03, "cell_moment_muB": {"r²SCAN+rVV10": 1.0, "HSE06+rVV10": 1.0, "rev-vdW-DF2": 1.0, "RPBE": 1.0}, "highest_filled_and_lowest_empty_level_from_the_upper_vacuum_eV": {"r²SCAN+rVV10": [-5.26, -4.8], "HSE06+rVV10": [-5.22, -4.68]}}, "top_of_the_path": {"height_A": 0.0, "nearest_neighbours_A": {"S": [2.38, 2.38], "Mo": [2.5, 2.66, 2.91, 3.02]}, "guest_hirshfeld_moment_muB": 0.06, "guest_bader_charge_e": -0.1, "sheet_bonds_opened": ["Mo–S from 2.42 to 4.41 Å", "Mo–S from 2.42 to 4.41 Å"], "sheet_bonds_made": ["Mo–S from 4.04 to 2.51 Å", "Mo–S from 4.04 to 2.51 Å"], "largest_move_of_a_sheet_atom_A": 1.62, "cell_moment_muB": {"r²SCAN+rVV10": 1.0, "HSE06+rVV10": 1.0, "rev-vdW-DF2": 1.0, "RPBE": 1.0}, "highest_filled_and_lowest_empty_level_from_the_upper_vacuum_eV": {"r²SCAN+rVV10": [-5.61, -5.11], "HSE06+rVV10": [-5.94, -4.99]}, "energy_of_bending_the_sheet_alone_eV": 6.55}, "path": {"about": "From above to below, in r²SCAN+rVV10, without the finer mesh. Energies count from the landing from above, and the images' include the smearing's entropy.", "steps": [{"minimum_eV": 0.0, "height_A": 3.81, "nearest_neighbours_A": {"S": [2.3]}}, {"hop": "climbed", "top_eV": 4.45, "images_height_A": [3.81, 3.36, 2.04, 1.15, 0.0, -1.37, -2.22, -3.55, -3.81], "images_eV": [0.0, 0.15, 1.83, 3.74, 4.45, 3.62, 1.4, 0.07, 0.0], "images_cell_moment_muB": [1.0, 1.0, 1.0, 1.0, 1.0, 1.0, 1.0, 1.0, 1.0]}, {"minimum_eV": 0.0, "height_A": -3.81, "nearest_neighbours_A": {"S": [2.3]}}], "higher_paths_tops_eV": [5.39]}, "structures": {"about": "Cartesian positions in Å, from r²SCAN+rVV10, of the guest and of 24 of the sheet's atoms about its way.", "cell": [[14.561, 8.407, 0.0], [-14.561, 8.407, 0.0], [0.0, 0.0, 17.0]], "empty": ["Mo 3.24 1.87 0.00", "Mo 0.00 1.87 0.00", "S 1.62 0.93 1.54", "S 1.62 0.93 -1.54", "S 0.00 3.74 1.54", "S 0.00 3.74 -1.54", "Mo -3.24 -3.74 0.00", "S -1.62 -4.67 1.54", "S -1.62 -4.67 -1.54", "Mo 0.00 -3.74 0.00", "S 1.62 -4.67 1.54", "S 1.62 -4.67 -1.54", "Mo -1.62 -0.93 0.00", "S 0.00 -1.87 1.54", "S 0.00 -1.87 -1.54", "Mo 1.62 -0.93 0.00", "S 3.24 -1.87 1.54", "S 3.24 -1.87 -1.54", "Mo -4.85 -0.93 0.00", "S -3.24 -1.87 1.54", "S -3.24 -1.87 -1.54", "Mo -3.24 1.87 0.00", "S -1.62 0.93 1.54", "S -1.62 0.93 -1.54"], "landing_from_above": ["Au -0.26 -1.90 3.79", "Mo 3.24 1.87 0.00", "Mo 0.00 1.87 0.00", "S 1.62 0.94 1.54", "S 1.62 0.94 -1.54", "S 0.00 3.73 1.54", "S 0.00 3.74 -1.53", "Mo -3.23 -3.74 0.00", "S -1.62 -4.67 1.54", "S -1.62 -4.68 -1.54", "Mo 0.00 -3.75 -0.01", "S 1.62 -4.67 1.54", "S 1.62 -4.68 -1.54", "Mo -1.63 -0.93 -0.01", "S -0.01 -1.87 1.51", "S 0.00 -1.87 -1.54", "Mo 1.63 -0.93 -0.01", "S 3.24 -1.87 1.54", "S 3.24 -1.87 -1.54", "Mo -4.86 -0.93 0.00", "S -3.24 -1.87 1.54", "S -3.24 -1.87 -1.54", "Mo -3.24 1.87 0.00", "S -1.62 0.93 1.54", "S -1.62 0.94 -1.54"], "top_of_the_path": ["Au -0.70 -0.99 0.00", "Mo 3.26 1.83 0.00", "Mo 0.03 1.95 0.00", "S 1.67 0.88 1.51", "S 1.67 0.88 -1.51", "S 0.00 3.79 1.54", "S 0.00 3.79 -1.54", "Mo -3.33 -3.70 0.00", "S -1.58 -4.54 1.51", "S -1.58 -4.54 -1.51", "Mo 0.20 -3.76 0.00", "S 1.76 -4.75 1.53", "S 1.76 -4.75 -1.53", "Mo -3.08 -0.24 0.00", "S 0.55 -2.08 1.71", "S 0.55 -2.08 -1.71", "Mo 1.96 -1.08 0.00", "S 3.52 -1.97 1.57", "S 3.52 -1.97 -1.57", "Mo -5.34 -1.20 0.00", "S -3.63 -1.94 1.60", "S -3.63 -1.94 -1.60", "Mo -3.20 2.26 0.00", "S -1.69 1.09 1.54", "S -1.69 1.09 -1.54"]}, "run_times": ["relaxation with r²SCAN+rVV10 in our DFT code (3 atoms): 6 s on 8 vCPUs (AMD EPYC).", "starting structures, relaxed by the learned potential PET-MAD-S 1.6 (81 atoms): 57 s on 4 vCPUs (AMD EPYC).", "r²SCAN+rVV10 relaxations in our DFT code, with searches for lower electronic states, 8 runs (81 to 82 atoms): 134 to 324 s each on 16 vCPUs (AMD EPYC, Intel Xeon).", "a search for resting places and paths, by the learned potential PET-MAD-S 1.6 (82 atoms): 1,896 s on 8 vCPUs (AMD EPYC).", "r²SCAN+rVV10 climbing elastic band in our DFT code, with a search for lower electronic states at its top, 3 runs (82 atoms): 3,060 to 4,835 s each on 16 vCPUs (Intel Xeon).", "single points in our DFT code, with searches for lower electronic states, by r²SCAN+rVV10, rev-vdW-DF2, RPBE, 5 runs (1 to 82 atoms): 32 to 676 s each on 16 vCPUs (AMD EPYC, Intel Xeon 6975P-C).", "HSE06+rVV10 single point in our DFT code, started from r²SCAN+rVV10's, with searches for lower electronic states, 2 runs (82 atoms): 24 to 32 s each on one H100.", "single points in our DFT code, with searches for lower electronic states, by r²SCAN+rVV10 (81 atoms): 193 s on 16 vCPUs (Intel Xeon).", "HSE06+rVV10 single point in our DFT code, started from r²SCAN+rVV10's, with searches for lower electronic states, 2 runs (1 to 81 atoms): 14 to 37 s each on one H200.", "r²SCAN+rVV10 relaxation of the solid metal in our DFT code (1 atoms): 7 s on 8 vCPUs (AMD EPYC)."]}